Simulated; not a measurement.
{"formula": "Cs4AuHF2", "space_group": "P2/m", "property": "effective masses", "method": {"name": "r²SCAN+rVV10 without spin–orbit coupling or phonons, as the bare bands' conductivity masses, averaged over each edge's carriers at 300 K", "program": "The DFT code and BoltzTraP2 26.3.1", "known_error": "We have no test on bands as narrow as its holes', whose masses depend strongly on the functional, and whose real carriers often hop as small polarons, while in our tests the electrons' masses of 12 semiconductors were 8% off HSE06's."}, "notes": ["A carrier's mass is the harmonic mean over directions.", "The distance to the next band is the least at one k-point, among the states within 0.1 eV of the edge.", "A density-of-states mass gives the effective density of states at 300 K, and can lie under the conductivity mass where a band isn't parabolic.", "Spin–orbit coupling on its heavy atoms can change the masses markedly.", "Coordinates of k are in the reciprocal axes of the conventional cell.", "The remaining notes are on the crystal's structure and ground state.", "In our tests on compounds of Rh, Ir, Pd, Pt or Au with oxygen or a halogen, the gap in r²SCAN+rVV10 was typically 30 to 50% narrower than HSE06's, which may itself be too wide."], "structure": {"cell": {"a": 7.719, "b": 4.399, "c": 7.963, "beta": 108.65}, "sites": [["Cs", "2m", 0.2542, 0, 0.7221], ["Cs", "2n", 0.2748, 0.5, 0.2939], ["Au", "1a", 0, 0, 0], ["H", "1e", 0.5, 0.5, 0], ["F", "1f", 0, 0.5, 0.5], ["F", "1g", 0.5, 0, 0.5]], "relaxed_in": "r²SCAN+rVV10", "starting_structure": "a calculated one from the Alexandria database"}, "values": {"electron_mass_mₑ": 0.69, "electron_masses_by_direction_mₑ": {"along b": 0.44, "at 5° from [101]": 0.7, "at 3° from [10−1]": 1.4}, "electron_density_of_states_mass_mₑ": 0.75, "effective_density_of_conduction_states_at_300_K_per_cm3": 1.6e+19, "conduction_bottom_at": "zone-boundary point k = (0.5, 0.5, −0.5)", "distance_to_the_next_conduction_band_eV": 0.55, "hole_mass_mₑ": 11, "hole_masses_by_direction_mₑ": {"along b": 6.5, "along c": 15, "normal to the bc plane": 24}, "hole_density_of_states_mass_mₑ": 7.9, "effective_density_of_valence_states_at_300_K_per_cm3": 5.6e+20, "valence_top_at": "zone-boundary point k = (0.5, 0.5, 0)", "distance_to_the_next_valence_band_eV": 0.67}, "ground_state": {"method": "r²SCAN+rVV10", "program": "dft", "energy_above_hull_meV_per_atom": 69, "magnetic_order": "none"}, "run_times": {"this_property": ["r²SCAN+rVV10 single point with band energies, 5 runs (8 atoms, 36 k-points): from 6 s (bands at 72 k-points) to 12 s (bands at 320 k-points) on 16 vCPUs, summing to 45 s.", "BoltzTraP2, band interpolation and Boltzmann transport (8 atoms, 3 bands, 565 irreducible k-points): 7 s on 4 vCPUs (Intel Xeon).", "Together these used 12 vCPU-minutes."]}}